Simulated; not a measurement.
{"title": "Zn(C₂H₅)₂(g) → ZnC₂H₅* + C₂H₅*, at two bonded surface atoms (bare Ga and bare As) on GaAs(110)", "sort": "dissociative adsorption", "process": "epitaxy on GaAs from the vapour, or its doping, pretreatment or contamination", "equation": "Zn(C₂H₅)₂(g) → ZnC₂H₅* + C₂H₅*", "surface": "GaAs(110): unreconstructed, and the face of cleavage rather than the usual one of growth. It is clean. The site is two bonded surface atoms (Ga and As), which are bare. In the equation, * marks a group on the surface.", "molecules": ["diethylzinc"], "series": [{"series": "dissociative adsorption, as the reaction changes (crystal: GaAs; face: (110); cover of the other sites: none; at two bonded surface atoms (bare Ga and bare As))", "what_changes": "the reaction", "here": "Zn(C₂H₅)₂(g) → ZnC₂H₅* + C₂H₅*"}, {"series": "dissociative adsorption, as the face changes (reaction: Zn(C₂H₅)₂(g) → ZnC₂H₅* + C₂H₅*; crystal: GaAs; cover of the other sites: none)", "what_changes": "the face", "here": "(110), at two bonded surface atoms (bare Ga and bare As)"}, {"series": "dissociative adsorption, as the crystal changes (reaction: Zn(C₂H₅)₂(g) → ZnC₂H₅* + C₂H₅*; face: (110); cover of the other sites: none; site: two bonded surface atoms)", "what_changes": "the crystal", "here": "GaAs, at two bonded surface atoms (bare Ga and bare As)"}, {"series": "dissociative adsorption, as the site changes (reaction: Zn(C₂H₅)₂(g) → ZnC₂H₅* + C₂H₅*; crystal: GaAs; face: (110); cover of the other sites: none)", "what_changes": "the site", "here": "at two bonded surface atoms (bare Ga and bare As)"}], "method": {"slab": "The slab has 5 atomic layers, and was built at the bulk's r²SCAN+rVV10 lattice constants. Its lowest layer is held, as is the underside's ending of H. The top's reconstruction and cover were chosen, and weren't tested against others. For this record DFT relaxed all but the 24 held atoms of the slab's 72 (Ga₃₀As₃₀H₁₂), in a periodic cell of 11.98 by 11.30 Å at 90° (1.35 nm²) that is 27.5 Å high.", "dft": "Plane-wave PAW DFT in our DFT code, with a cutoff of 510 eV (around which the plane waves fade out), a 2×2 mesh of k-points shifted from Γ by 0.5 and 0.5 of a step, Gaussian smearing of 0.02 eV and a dipole correction. Each gas is one molecule in a box, at the same cutoff. Structures were converged on r²SCAN+rVV10's own forces, to 0.03 eV/Å unless a doubt says otherwise, by our optimiser, in which a learned potential only chooses the next point. Each energy is then a single point with a search for lower electronic states, magnetic ones included. The values in HSE06-D3(BJ), rev-vdW-DF2, RPBE and ωB97M-V are such single points on r²SCAN+rVV10's structures, and not those methods' own minima or saddles. RPBE has no dispersion term, so can put a state that dispersion binds, as it does a large adsorbed molecule, far too high.", "search": "Paths were searched with the potential PET-MAD (PET-MAD-S 1.6, learned from r²SCAN without spin), with D3(BJ) added. From 2 choices of reacting atoms it relaxed 112 poses with the bonds half made, tried to climb from 16 of them to saddles, and drove the bonds from 10 other starts, and found 21 paths, repeats included. The choices were of these sorts: ZnC₂H₅ goes to the Ga atom and C₂H₅ to the As atom; ZnC₂H₅ goes to the As atom and C₂H₅ to the Ga atom. One of the lowest paths was then tried in DFT. A lower path, or another reaction altogether, may exist. Any barrier between the gas and the path's start wasn't searched for in DFT.", "warnings": "The optimiser's points go through the program's interface for dynamics, which can warn of a trajectory's energy whenever the search jumps to an unrelated structure. A real change of electronic state at a given structure shows against its single point, and is then listed as a doubt."}, "known_errors": ["This sort of step missed our check against measurements. Against 3 measured activation energies of hydrides' and HCl's sticking on Si(001) and Ge(001), with zero-point terms added and the lowest of our mechanisms for each, r²SCAN+rVV10 was off by 0.33 eV on average (98% of their mean size), and too low in each. On the same structures the error was 0.26 eV (77%) in HSE06-D3(BJ), 0.21 eV (62%) in rev-vdW-DF2, 0.19 eV (57%) in RPBE. An apparent activation energy of sticking is only a rough measure of the saddle's energy from the gas.", "In 94 random steps of this kind, a second search with two to four times the tries found a path more than 0.1 eV lower, or one with no barrier, in 6, where barriers averaged 1.0 eV. Six slower ones hadn't ended, and neither search can find a mechanism that wasn't among its routes.", "On our structures, mostly of non-metals, VASP's single points repeated 133 of r²SCAN+rVV10's barriers to 0.008 eV on average (1% of their mean size), and 159 reaction energies to 0.012 eV (1%). A finer k-mesh moved such values by under 0.01 eV on average (under 1%), and by 0.17 eV at most.", "Energies are electronic ones, extrapolated to no smearing, with no zero-point, thermal or entropy terms and no spin–orbit coupling. They hold for this slab and coverage, and the slab's size wasn't varied for this case."], "reacting_bonds": {"site_and_mechanism": "ZnC₂H₅ goes to the As atom and C₂H₅ to the Ga atom", "bonds_to_form": ["Zn73–As2", "C74–Ga5"], "bonds_to_break": ["Zn73–C74"]}, "outcome": "No barrier was found along this path. DFT followed it downhill to the reacted state. It starts 0.36 eV below the reactants apart, with the gas's nearest atom 3.3 Å from one of the surface's. That took a rough scan of the bonds' lengths out of a shallow minimum, which rose by no more than 0.01 eV. The gas can also stay whole, as the adsorbed complex, and the barrier from that is unknown.", "values": [{"quantity": "barrier from the path's start to its end", "definition": "No saddle was found, in r²SCAN+rVV10. The other methods didn't test that.", "eV": {"r²SCAN+rVV10": 0.0}}, {"quantity": "adsorption energy", "definition": "The energy of the adsorbed complex less that of the reactants apart. It's negative where the gas binds, before it reacts. Only places near the reacting sites were searched.", "eV": {"r²SCAN+rVV10": -1.0, "HSE06-D3(BJ)": -1.14, "rev-vdW-DF2": -0.71, "RPBE": 0.34, "ωB97M-V": -0.98}, "agreement": "The slab's 4 methods with dispersion agree on the sign, and span 0.43 eV, or 43% of r²SCAN+rVV10's value. RPBE, without dispersion, has the opposite sign to r²SCAN+rVV10."}, {"quantity": "reaction energy", "definition": "The energy of the path's end less that of the reactants apart. It's negative where the step releases energy. The product is the minimum in which this path ends, and may not be the lowest.", "eV": {"r²SCAN+rVV10": -1.58, "HSE06-D3(BJ)": -1.81, "rev-vdW-DF2": -1.29, "RPBE": -0.34, "ωB97M-V": -1.63}, "agreement": "The slab's 4 methods with dispersion agree on the sign, and span 0.52 eV, or 33% of r²SCAN+rVV10's value. RPBE, without dispersion, has the same sign as r²SCAN+rVV10."}], "states": {"about": "All of these are r²SCAN+rVV10's, unless a key names another method. An atom's number is its place in the cell, and a bonded neighbour is any atom within about 1.3 times the sum of the covalent radii, which at a saddle can be a mere contact. Energies count from the surface before the step, with any arriving gas far away. A slab's gap and edges are those of the whole thin slab at its k-points, surface states and underside included, so they aren't the material's own. Those points omit Γ, so they can overstate even the slab's gap, and serve only to compare states. Where a molecule has no bound empty level, its LUMO is a state of its box. The dipole is the whole cell's, and is positive where its positive end is on top.", "in_order": [{"state": "the surface before the step", "is": "a minimum", "bonded_neighbours_Å": {"As2": "Ga5 2.42, Ga4 2.42, Ga14 2.47", "Ga5": "As17 2.41, As2 2.42, As3 2.42"}, "bader_charges_e": {"As2": -0.63, "Ga5": 0.68}, "gap_eV": {"r²SCAN+rVV10": 1.73, "HSE06-D3(BJ)": 2.11}, "band_edges_from_the_vacuum_eV": {"r²SCAN+rVV10": {"highest_filled": -5.48, "lowest_empty": -3.75}, "HSE06-D3(BJ)": {"highest_filled": -5.66, "lowest_empty": -3.54}}, "dipole_e_Å": -0.12}, {"state": "the arriving gas", "is": "a molecule of ZnC₄H₁₀", "lengths_Å": {"Zn73–C74": 1.93}, "bonded_neighbours_Å": {"Zn73": "C81 1.93, C74 1.93", "C74": "H80 1.10, H79 1.10, C75 1.53, Zn73 1.93"}, "bader_charges_e": {"Zn73": 0.78, "C74": -0.31}, "homo_lumo_gap_eV": {"r²SCAN+rVV10": 5.11, "HSE06-D3(BJ)": 5.47}}, {"state": "the adsorbed complex", "is": "a minimum off the path, the lowest that was found with the gas whole, which may lie at another site", "energy_eV": -1.0, "lengths_Å": {"Zn73–C74": 1.99, "Zn73–As3": 2.94, "C74–Ga11": 2.56}, "bonded_neighbours_Å": {"As3": "Ga6 2.42, Ga5 2.42, Ga15 2.47, Zn73 2.94", "Ga11": "As23 2.44, As9 2.45, As8 2.45", "Zn73": "C81 1.96, C74 1.99, As3 2.94, As2 3.00", "C74": "H80 1.10, H79 1.10, C75 1.53, Zn73 1.99"}, "bader_charges_e": {"As3": -0.7, "Ga11": 0.77, "Zn73": 0.79, "C74": -0.37, "sum over the atoms from the gas": -0.01}, "gap_eV": {"r²SCAN+rVV10": 1.78, "HSE06-D3(BJ)": 2.16}, "dipole_e_Å": 0.1, "other_bonds_since_the_reactants": "As3–Zn73 formed"}, {"state": "the path's start", "is": "no minimum, but the point from which DFT's free relaxation began, as the potential's search placed it", "energy_eV": -0.36, "lengths_Å": {"Zn73–As2": 4.18, "C74–Ga5": 4.13, "Zn73–C74": 1.94}}, {"state": "the path's end", "is": "a minimum", "energy_eV": -1.58, "lengths_Å": {"Zn73–As2": 2.35, "C74–Ga5": 1.99, "Zn73–C74": 5.14}, "bonded_neighbours_Å": {"As2": "Zn73 2.35, Ga4 2.42, Ga14 2.46, Ga5 2.58", "Ga5": "C74 1.99, As3 2.46, As17 2.49, As2 2.58", "Zn73": "C81 1.94, As2 2.35", "C74": "H79 1.09, H80 1.09, C75 1.52, Ga5 1.99"}, "bader_charges_e": {"As2": -0.79, "Ga5": 0.93, "Zn73": 0.66, "C74": -0.33, "sum over the atoms from the gas": -0.03}, "gap_eV": {"r²SCAN+rVV10": 1.77, "HSE06-D3(BJ)": 2.17}, "dipole_e_Å": 0.14}]}, "structures": {"about": "Positions in Å of the reacting groups and the atoms that hold them, with the vacuum along +z. The slab is periodic in its plane, so two bonded atoms may be printed a cell apart. The minima and saddles are r²SCAN+rVV10's.", "the path's start": "As2 3.99 1.16 15.52; As3 7.98 1.16 15.52; Ga4 2.00 2.35 14.84; Ga5 5.99 2.37 14.86; Ga14 4.00 -0.05 13.36; As17 5.99 4.18 13.27; Zn73 5.99 1.61 19.17; C74 5.96 3.52 18.83; C75 6.87 4.29 19.80; H76 6.81 5.37 19.64; H77 6.60 4.10 20.84; H78 7.92 4.01 19.69; H79 6.23 3.76 17.79; H80 4.92 3.86 18.95; C81 6.03 -0.22 19.79; C82 6.05 -1.34 18.75; H83 6.06 -2.33 19.22; H84 5.17 -1.29 18.09; H85 6.93 -1.28 18.10; H86 6.90 -0.31 20.45; H87 5.16 -0.33 20.45", "the path's end": "As2 4.02 1.34 15.23; As3 8.00 1.08 15.51; Ga4 1.90 2.41 14.76; Ga5 6.18 2.74 15.43; Ga14 4.00 -0.07 13.22; As17 6.00 4.08 13.34; Zn73 3.01 -0.31 16.55; C74 6.06 3.79 17.11; C75 7.35 3.77 17.91; H76 7.27 4.37 18.82; H77 7.63 2.75 18.21; H78 8.19 4.18 17.34; H79 5.77 4.81 16.84; H80 5.23 3.37 17.69; C81 2.23 -1.59 17.78; C82 3.25 -2.27 18.71; H83 2.75 -2.91 19.44; H84 3.95 -2.89 18.15; H85 3.83 -1.54 19.27; H86 1.50 -1.01 18.35; H87 1.64 -2.35 17.26"}, "run_times": ["relaxations with the learned potential PET-MAD and D3(BJ) (72 atoms): 32 s on 8 vCPUs (AMD EPYC).", "search for the step's paths with the learned potential PET-MAD and D3(BJ) (87 atoms): 2,483 s on 16 vCPUs (AMD EPYC).", "r²SCAN+rVV10 relaxation in our DFT code, with the learned potential PET-MAD choosing the steps, 4 runs (72 to 87 atoms): 72 to 437 s each on 16 vCPUs (AMD EPYC, Intel Xeon).", "r²SCAN+rVV10 single point in our DFT code, with a search for lower electronic states, 6 runs (72 to 87 atoms): 143 to 489 s each on 16 vCPUs (AMD EPYC, Intel Xeon, Intel Xeon 6975P-C).", "r²SCAN+rVV10 relaxation of a molecule in our DFT code, with the learned potential PET-MAD choosing the steps (15 atoms): 31 s on 8 vCPUs (AMD EPYC).", "r²SCAN+rVV10 single point of a molecule in our DFT code, with a search for lower electronic states (15 atoms): 25 s on 8 vCPUs (AMD EPYC).", "r²SCAN+rVV10 search for saddles and their ends in our DFT code, with the learned potential PET-MAD choosing the steps (87 atoms): 2,353 s on 16 vCPUs (AMD EPYC).", "rev-vdW-DF2 single point of a molecule in our DFT code, with a search for lower electronic states (15 atoms): 20 s on 8 vCPUs (AMD EPYC).", "RPBE single point of a molecule in our DFT code, with a search for lower electronic states (15 atoms): 10 s on 8 vCPUs (AMD EPYC).", "HSE06-D3(BJ) single point of a molecule in our DFT code, with a search for lower electronic states (15 atoms): 30 s on 8 vCPUs (AMD EPYC).", "ωB97M-V single point of a molecule in our DFT code, with a search for lower electronic states (15 atoms): 63 s on 8 vCPUs (AMD EPYC).", "rev-vdW-DF2 single point in our DFT code, with a search for lower electronic states (72 atoms): 117 s on 16 vCPUs (AMD EPYC).", "RPBE single point in our DFT code, with a search for lower electronic states (72 atoms): 109 s on 16 vCPUs (AMD EPYC).", "HSE06-D3(BJ) single point in our DFT code, with a search for lower electronic states (72 atoms): 21 s on one H200.", "ωB97M-V single point in our DFT code, with a search for lower electronic states (72 atoms): 57 s on one H200.", "rev-vdW-DF2 single points on 2 structures in our DFT code, with a search for lower electronic states (87 atoms): 279 s on 16 vCPUs (Intel Xeon 6975P-C).", "RPBE single points on 2 structures in our DFT code, with a search for lower electronic states (87 atoms): 337 s on 16 vCPUs (AMD EPYC 9755).", "HSE06-D3(BJ) single points on 2 structures in our DFT code, with a search for lower electronic states (87 atoms): 48 s on one H100.", "ωB97M-V single points on 2 structures in our DFT code, with a search for lower electronic states (87 atoms): 131 s on one H100.", "r²SCAN+rVV10 force constants by finite differences in our DFT code, 3 runs (72 to 87 atoms): 669 to 3,365 s each on 16 vCPUs (AMD EPYC, Intel Xeon).", "r²SCAN+rVV10 force constants by finite differences in our DFT code (15 atoms): 206 s on 8 vCPUs (AMD EPYC)."]}